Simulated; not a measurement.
{"formula": "Eu3Rh8B6", "space_group": "Fmmm", "property": "magnetic moments under pressure", "method": {"name": "r²SCAN, from cells of slightly less and more volume with the shape and atoms relaxed, at 0 K", "program": "dft", "known_error": "In our tests of r²SCAN on three strongly magnetic metals, the net moment's fall with pressure was within 12% of the measured one in two of them, but three times too small in YFe₂, and in 29 crystals whose d ln m/d ln V was 1 or more, another meta-GGA found no magnetic order in half, and typically differed by a factor of two in the rest."}, "notes": ["The remaining notes are on the crystal's structure and ground state.", "r²SCAN puts Eu's filled 4f levels too high, which narrows the gap of a compound of divalent Eu or closes it, and its volume can be 5% too small. It also binds trivalent Eu too weakly, by about 0.6 eV for each Eu atom beyond its usual error, in our test against measurement.", "r²SCAN can choose the wrong magnetic order in a metal."], "structure": {"cell": {"a": 5.534, "b": 9.857, "c": 17.089}, "sites": [["Eu", "4a", 0, 0, 0], ["Eu", "8i", 0, 0, 0.1815], ["Rh", "8f", 0.25, 0.25, 0.25], ["Rh", "8i", 0, 0, 0.4131], ["Rh", "16j", 0.25, 0.25, 0.0848], ["B", "8h", 0, 0.334, 0], ["B", "16m", 0, 0.1617, 0.3293]], "relaxed_in": "r²SCAN", "starting_structure": "a measured one from the Crystallography Open Database"}, "values": {"log_moment_slope_with_log_volume": 0.05, "hydrostatic_bulk_modulus_GPa": 183}, "ground_state": {"method": "r²SCAN", "program": "dft", "energy_above_hull_meV_per_atom": 0, "magnetic_order": "ferromagnetic"}, "notes_on_the_results": {"notes": ["With 2% less and more volume (steps of 0.02 in ln V), and the shape and atoms relaxed, in the same magnetic order, the pressure changes by +3.82 and −3.49 GPa, which is a bulk modulus of 183 GPa. Each 1% of volume changes a by 0.33%, b by 0.40% and c by 0.27%.", "The integral of the spin density's size, which is 1.26 μB per atom, changes by −0.09% when squeezed and by +0.09% when stretched, so d ln m/d ln V is 0.05. The net moment changes by −0.007 and +0.007 μB per formula unit."]}, "run_times": {"this_property": ["r²SCAN relaxation in a fixed cell, 6 runs (17 atoms, 375 k-points, spin-polarised): from 35 s (2 steps) to 76 s (4 steps) on 16 vCPUs (AMD EPYC), summing to 5.7 min."]}}